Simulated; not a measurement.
{"formula": "Fe5CoIr6", "space_group": "C2/m", "property": "magnetic ground state among collinear orders", "method": {"name": "r²SCAN", "program": "dft", "known_error": "On metals of V to Ni other than oxides and halides in our tests, it told rightly whether a magnet has a net moment or is an antiferromagnet in 82 of 96, made strong magnets' net moments 14% too large on average, and gave moments to 13 of 22 that have no magnetic order. Its competing phases and elements may have used any of our builds. Put on one zero, their energies agreed within 0.13 meV per atom in nine of ten, but about one magnetic run in fifty ended in another state."}, "notes": ["The moments are spins alone, and a site's is that within a sphere whose radius is about 0.4 of its atom's shortest bond.", "A label such as Fe1 counts that element's sites, in the structure's order.", "The values with spin–orbit coupling rest on a further run, with no atom moved and the spins started along c. All the others leave it out.", "The polarisation is averaged over about 0.1 eV.", "Moments that are too large can reverse the polarisation's sign, as they do in iron.", "r²SCAN puts the magnetic metals Cr, Fe and Co too low in energy beside many of their compounds, so one that has been made can seem unstable, most of all where that element is among its competing phases.", "In our tests r²SCAN made most magnetic metals' net moments too large, a few by over half. A weak moment can be several times too large, and even a large one may not be real."], "caution": "Some of these results are doubtful; see the notes after them.", "structure": {"cell": {"a": 13.062, "b": 5.558, "c": 4.413, "beta": 97.33}, "sites": [["Fe", "2a", 0, 0, 0], ["Fe", "4i", 0.1671, 0, 0.6671], ["Fe", "4i", 0.333, 0, 0.3323], ["Co", "2b", 0, 0.5, 0], ["Ir", "4h", 0, 0.2503, 0.5], ["Ir", "8j", 0.1667, 0.2503, 0.1673]], "relaxed_in": "r²SCAN", "starting_structure": "a calculated one from the Alexandria database"}, "values": {"magnetic_order": "ferrimagnetic", "kind_of_order_is_decided_in_this_method": true, "net_moment_μB_per_formula_unit": 0.43, "magnetisation_T": 0.032, "site_moments_μB": {"Fe1": 3.14, "Fe2": -3.2, "Fe3": 3.16, "Co": -2.29, "Ir1": -0.07, "Ir2": -0.04}, "spin_polarisation_at_fermi_level_percent": 13, "with_spin_orbit": {"sizes_of_spin_moments_μB": {"Fe": 3.15, "Co": 2.28}, "net_spin_moment_μB_per_formula_unit": 0.38}, "without_it_on_the_same_k_points": {"sizes_of_spin_moments_μB": {"Fe": 3.17, "Co": 2.3}, "net_spin_moment_μB_per_formula_unit": 0.35}, "list_of_orders": [{"order": "the ground state's order (spins opposed in all of the Fe2–Fe3 pairs at 2.78 Å, all of the Co–Fe1 pairs at 2.78 Å, all of the Co–Fe3 pairs at 2.78 Å and all of the Fe2–Fe3 pairs at 3.42 Å)", "energy_meV_per_magnetic_atom": -212}, {"order": "spins opposed in all of the Fe2–Fe3 pairs at 2.78 Å, none of the Co–Fe1 pairs at 2.78 Å, none of the Co–Fe3 pairs at 2.78 Å and all of the Fe2–Fe3 pairs at 3.42 Å (1.7 μB on Co)", "energy_meV_per_magnetic_atom": -145}, {"order": "spins opposed in all of the Fe2–Fe3 pairs at 2.78 Å, none of the Co–Fe1 pairs at 2.78 Å, all of the Co–Fe3 pairs at 2.78 Å and all of the Fe2–Fe3 pairs at 3.42 Å", "energy_meV_per_magnetic_atom": -143}, {"order": "Co opposed to Fe (spins opposed in none of the Fe2–Fe3 pairs at 2.78 Å, all of the Co–Fe1 pairs at 2.78 Å, all of the Co–Fe3 pairs at 2.78 Å and none of the Fe2–Fe3 pairs at 3.42 Å)", "energy_meV_per_magnetic_atom": -9.4}, {"order": "parallel spins", "energy_meV_per_magnetic_atom": 0}]}, "ground_state": {"method": "r²SCAN", "program": "dft", "energy_above_hull_meV_per_atom": 35}, "notes_on_the_results": {"notes": ["By their coarse meshes of k-points, the list's energies can be several meV off.", "Spins are opposed in all of the Fe2–Fe3 pairs at 2.78 Å and in all of the Co–Fe1 pairs at 2.78 Å.", "This is the lowest state found from 59 collinear starts. The list's distances and energies, per Fe or Co atom, are from rougher runs with fewer k-points, on one structure close to the final one. With the two compared states relaxed and with the full k-points, this state lies 97 meV per Fe or Co atom below parallel spins. The list leaves out further states, from −138 up."]}}